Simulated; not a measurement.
{"formula": "Li4Be3(PO4)3Br", "space_group": "P-43n", "property": "spin–orbit splittings at the band edges", "method": {"name": "r²SCAN with spin–orbit coupling", "program": "dft", "known_error": "In our tests on 11 semiconductors with no atom heavier than tellurium, r²SCAN's split-off energies were typically 5% under the measured ones (in Carrier and Wei, arXiv:cond-mat/0403409), while its gaps are usually too narrow, and its spin splittings have had only one test against measurement (Sakano et al., arXiv:1205.3005)."}, "notes": ["The bands, and so the gap, were made self-consistent with spin–orbit coupling, with no atom moved.", "The remaining notes are on the crystal's structure and ground state.", "The gap in r²SCAN is typically 20 to 30% too narrow, by our tests."], "structure": {"cell": {"a": 8.07}, "sites": [["Li", "8e", 0.1828, 0.1828, 0.1828], ["Be", "6c", 0.25, 0.5, 0], ["P", "6d", 0.25, 0, 0.5], ["O", "24i", 0.0814, 0.3639, 0.6444], ["Br", "2a", 0, 0, 0]], "relaxed_in": "r²SCAN", "starting_structure": "a calculated one from the Materials Project"}, "values": {"r²SCAN_gap_without_the_coupling_eV": 6.68, "r²SCAN_gap_with_the_coupling_eV": 6.56, "valence_top_at": "Γ", "conduction_bottom_at": "Γ", "valence_spin_splitting_meV": 0, "conduction_spin_splitting_meV": 0, "conduction_spin_splitting_coefficient_α_eV_Å": "under 0.05"}, "ground_state": {"method": "r²SCAN", "program": "dft", "energy_above_hull_meV_per_atom": 0, "magnetic_order": "none"}, "notes_on_the_results": {"notes": ["Without the coupling, the valence edge at Γ is a threefold level. With it, the second pair of levels there lies under 1 meV lower than the first, and the third 106 meV lower. The closest fit to one threefold level has a split-off energy of 106 meV. That doesn't count as a value, since without the coupling another level lies only 120 meV beyond it, and may be among those pairs.", "Without the coupling, the conduction edge isn't a threefold level that lies clear of the other bands, so it gets no split-off energy.", "Spins at the valence edge: the band's two branches lie within 1 meV of each other. At Γ the level is fourfold, or nearly, so no one linear coefficient describes it.", "Spins at the conduction edge: the band's two branches lie within 1 meV of each other. Near Γ they have no splitting that is linear in k, or one with a coefficient under 0.05 eV Å."]}, "run_times": {"this_property": ["r²SCAN+SOC single point with band energies (46 atoms, 3×3×3 k-mesh, with a search for the band edges over many further k-points): 97 s on 16 vCPUs (AMD EPYC)."]}}